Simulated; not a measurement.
{"formula": "CaAg2F8", "space_group": "C2/c", "property": "electric field gradients and quadrupole couplings", "method": {"name": "r²SCAN", "program": "dft", "known_error": "In our tests on 74 crystals, 83 quadrupole couplings of various elements lay typically 10% from the measured ones, and within 25% four times in five, though small ones can be far off."}, "notes": ["The gradients are for atoms at rest. Vzz is the tensor's principal value of largest size. A coupling is the size of eQVzz/h, for the isotope's tabulated quadrupole moment Q (Stone, IAEA, INDC(NDS)-0833, 2021). A site's number counts its element's sites in the structure's order.", "The remaining notes are on the crystal's structure and ground state.", "In our tests on oxides and fluorides of Cu or Ag that is beyond divalent, the gap in r²SCAN was typically 45 to 65% narrower than HSE06's, which may itself be too wide."], "caution": "Some of these results are doubtful; see the notes after them.", "values": {"sites": {"Ag": {"Vzz_1e21_V_per_m2": -23.8, "asymmetry": 0.12}, "Ca": {"Vzz_1e21_V_per_m2": 0.49, "asymmetry": 0.85, "Vzz_axis": "at 60° to its shortest bond (to F)", "isotope": "43Ca", "quadrupole_coupling_size_MHz": 0.482, "highest_NQR_line_MHz": 0.095}, "F1": {"Vzz_1e21_V_per_m2": 19.7, "asymmetry": 0.07}, "F2": {"Vzz_1e21_V_per_m2": 19.5, "asymmetry": 0.1}, "F3": {"Vzz_1e21_V_per_m2": 21.0, "asymmetry": 0.12}, "F4": {"Vzz_1e21_V_per_m2": 22.7, "asymmetry": 0.14}}}, "structure": {"cell": {"a": 6.049, "b": 11.323, "c": 10.384, "beta": 96.39}, "sites": [["Ag", "8f", 0.1796, 0.1095, 0.0771], ["Ca", "4e", 0, 0.8501, 0.25], ["F", "8f", 0.1652, 0.0216, 0.9168], ["F", "8f", 0.032, 0.2327, 0.9687], ["F", "8f", 0.2737, 0.2943, 0.7685], ["F", "8f", 0.281, 0.0281, 0.6745]], "relaxed_in": "r²SCAN", "starting_structure": "a calculated one from the Alexandria database"}, "ground_state": {"method": "r²SCAN", "program": "dft", "energy_above_hull_meV_per_atom": 55, "magnetic_order": "none"}, "notes_on_the_results": {"notes": ["Where the asymmetry is near 1, Vzz's sign and axis say little.", "The remaining notes are on the crystal's structure and ground state.", "The crystal's relaxation moved far from the starting structure.", "The crystal lies 55 meV per atom above another structure of this formula, one built by analogy with a form of HgAu₂F₈, in space group P4/mcc."]}, "run_times": {"this_property": ["r²SCAN single point with electric field gradients (22 atoms, 120 k-points): 10 s on 16 vCPUs (AMD EPYC)."]}}